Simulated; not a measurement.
{"title": "Diffusion of Ge through HfB₂, by Hf vacancies", "series": ["Ge in conducting borides, oxides and phosphides, on a metal's site", "Guests in HfB₂, on the Hf site"], "method": "Plane-wave PAW DFT in our DFT code, in a neutral periodic cell of the ideal crystal, of fixed size, at 0 K, with no zero-point energy or spin–orbit coupling. The learned potential PET-OMat-S 1.0 proposed starting structures, and gives none of the values. r²SCAN relaxed them with quicker settings: a 2×2×2 k-mesh, a smearing of 0.2 eV, coarser grids, larger cores for a host's late metals, and plane waves that fade out around 390 eV. r²SCAN's energies are single points at those structures, on a 5×5×5 mesh (interpolated from a coarser one) with that cutoff at 390 eV and a search for lower electronic and magnetic states, and are extrapolated from a smearing of 0.1 eV to none. PBEsol, RPBE and optB86b-vdW gave single points on the coarse mesh, with spin only where r²SCAN has moments and with those structures stretched to each one's own lattice, and take r²SCAN's correction for the mesh.", "search": "The potential found 18 forms and tried 129 paths between them. r²SCAN then made 20 relaxations, screened the saddles that could matter by single points, and made 8 climbing-image elastic bands, from bent starts. No saddle's vibrations were calculated. The search allows one vacancy, within 5.7 Å of the guest, and at most one host atom on a wrong site, so it leaves out clusters of vacancies. This is diffusion through the perfect lattice, while in a real film grain boundaries are often much faster.", "definitions": "The migration barrier is the highest saddle of the lowest path found on which the guest can travel without end, over the defect's lowest form. The pair has to travel as a whole, so the vacancy must also get round the guest, or leave it and come back. A binding energy is positive where the two attract. The activation energies are the highest saddle over the lone guest on its site, with and without the cost of making the vacancy, and hold at low temperature while few guests are paired. But where a vacancy costs less than the binding energy, most guests on these sites are paired in equilibrium, so the one with equilibrium vacancies counts from the pair, and equals the migration barrier. Clusters aren't allowed for. A guest that prefers another sort of site has to pay that difference too. A removed host atom goes to a reservoir at either of two limits. Each is where the host meets that pure element (hexagonal close-packed Hf; α-rhombohedral B) or, if that comes first, where the other element's vacancies cost nothing. Each method has its own limits, which are named as in r²SCAN. These are outer bounds, which ignore antisites, the host's other compounds and any that the guest would form. A relaxation volume is by how much the defect would swell the crystal at a fixed shape (which the bulk modulus also assumes), and directions are on the conventional cell's three axes.", "known_errors": "Against measurements, the main method's activation energies with equilibrium vacancies, taken at a pure element's chemical potential or midway between the two and not at these records' narrower limits, were 51% off on average (2.25 eV, and at worst 101% too high, for Mo in MoSi₂) for 10 cases in TiC, ZrC, NbC, NiAl, MoSi₂, TiSi₂, CoSi₂ and TiN, and 9 were too high. That misses our mark for the values. The other functionals erred alike. The cell's size and the search's limits explain a part. The rest, which wasn't tested, is probably that real samples are off stoichiometry, and diffuse by clusters of defects or along boundaries. So diffusion in a real film may be many decades faster. The barrier wasn't checked apart from the other terms. In tests, a final mesh 1.6 times as dense moved 9 barriers by 0.01 eV on average (0.4% of their size, and 0.03 eV at most), and 21 vacancies' formation energies by 0.03 eV on average (1.4% of their size, and 0.13 eV at most). Cells of twice the size moved 14 barriers by 0.09 eV on average (3.0% of their size, and 0.39 eV at most), and 12 vacancies' formation energies by 0.07 eV on average (2.3% of their size, and 0.29 eV at most). VASP in our DFT code's place moved 7 barriers by 0.01 eV on average (0.3% of their size, and 0.02 eV at most), and 4 vacancies' formation energies by 0.01 eV on average (0.3% of their size, and 0.02 eV at most). The search can miss a lower path or form. Of 53 routes that a test searched again, twice as hard and with other potentials, 4 ended with a saddle or a resting form over 0.1 eV lower, and 2 with one that much higher, by up to 23% of the barrier. Binding energies are less sure in proportion. The denser mesh moved 7 of them by 0.03 eV on average (9% of their size, and 0.06 eV at most), and the larger cells moved 10 by 0.04 eV (10%, and 0.14 eV at most).", "host": {"name": "HfB₂", "structure": "AlB₂ type", "space_group": "P6/mmm (191)", "r²SCAN lattice constants, Å": [3.137, 3.137, 3.479], "r²SCAN bulk modulus, GPa": 258, "supercell": "192 sites, at least 12.55 Å from their images", "formation energy, eV per atom": {"r²SCAN": -1.07, "PBEsol": -1.08, "RPBE": -0.98, "optB86b-vdW": -1.04}, "r²SCAN mean Bader charges, e": {"Hf": 1.7, "B": -0.85}, "r²SCAN chemical potentials, in eV from the pure elements'": {"Hf-rich": {"Hf": 0.0, "B": -1.6}, "B-rich": {"Hf": -3.21, "B": 0.0}}}, "values": {"migration barrier, eV": {"r²SCAN": 4.89, "PBEsol": 4.93, "RPBE": 4.52, "optB86b-vdW": 4.71}, "vacancy's formation energy, eV": {"against pure Hf": {"r²SCAN": 4.62, "PBEsol": 5.1, "RPBE": 4.33, "optB86b-vdW": 4.76}, "Hf-rich": {"r²SCAN": 4.62, "PBEsol": 5.1, "RPBE": 4.33, "optB86b-vdW": 4.76}, "B-rich": {"r²SCAN": 1.41, "PBEsol": 1.86, "RPBE": 1.39, "optB86b-vdW": 1.63}}, "activation energy with equilibrium vacancies, eV": {"Hf-rich": {"r²SCAN": 8.68, "PBEsol": 9.5, "RPBE": 8.44, "optB86b-vdW": 8.99}, "B-rich": {"r²SCAN": 5.47, "PBEsol": 6.27, "RPBE": 5.51, "optB86b-vdW": 5.87}}, "binding energy of the lowest pair, eV": {"r²SCAN": 0.83, "PBEsol": 0.52, "RPBE": 0.4, "optB86b-vdW": 0.47}, "activation energy at a fixed concentration of vacancies, eV": {"r²SCAN": 4.06, "PBEsol": 4.4, "RPBE": 4.11, "optB86b-vdW": 4.23}, "r²SCAN binding energy of a pair 5.43 Å apart, partly with the quicker settings, eV": -0.18, "the path's highest hop that moves the guest": {"in which": "an atom of Hf moves 3.07 Å and the guest moves 1.57 Å", "its top over the lowest pair, eV": {"r²SCAN": 4.89, "PBEsol": 4.93, "RPBE": 4.52, "optB86b-vdW": 4.71}}, "directions": "That barrier is for travel within the (0 0 1) plane or any equivalent. A vacancy that goes further than 5.7 Å from the guest wasn't tried, and might open more directions at that barrier.", "migration barrier in all three dimensions (an upper bound), eV": {"r²SCAN": 8.93, "PBEsol": 8.89, "RPBE": 8.38, "optB86b-vdW": 8.71}, "agreement": "r²SCAN, PBEsol, RPBE and optB86b-vdW put the migration barrier from 4.52 to 4.93 eV, a spread of 8% of r²SCAN's value."}, "rates": {"about": "Each is log₁₀ of a rate in s⁻¹, as ν exp(−E/kT) with that functional's energy. ν is 3.5 THz, the frequency in a sine-shaped well of the limiting hop's r²SCAN height, length and mass. That leaves out the entropy and the number of equivalent hops, which can add two or more decades, and an error of 0.1 eV is 0.75 decades at 400 °C.", "one pair's passages over the highest saddle": {"100 °C": {"r²SCAN": -53.4, "PBEsol": -54.0, "RPBE": -48.4, "optB86b-vdW": -51.0}, "400 °C": {"r²SCAN": -24.0, "PBEsol": -24.3, "RPBE": -21.3, "optB86b-vdW": -22.7}, "800 °C": {"r²SCAN": -10.4, "PBEsol": -10.6, "RPBE": -8.7, "optB86b-vdW": -9.6}}}, "the lowest form, in r²SCAN": {"form": "The guest lies off the sites, 1.57 Å from the nearest. Empty sites: Hf (1.6 Å from the guest), Hf (1.6 Å from the guest).", "guest's nearest atoms' distances, Å": {"B": [2.06, 2.06, 2.06, 2.06], "Hf": [2.68, 2.68]}, "guest's Bader charge, e": 0.37, "guest's Bader volume, Å³": 14.6, "guest's moment, μB": 0.0, "relaxation volume, Å³": -0.6, "atoms around the guest (x y z from it, Å)": "B 0.81 -0.47 -1.84; B 0.81 -0.47 1.84; B -0.81 0.47 1.84; B -0.81 0.47 -1.84; Hf 2.32 -1.34 0.00; Hf -2.32 1.34 0.00; B -0.77 2.27 1.76; B -0.77 2.27 -1.76; B 2.35 0.47 -1.76; B 2.35 0.47 1.76; B 0.77 -2.27 -1.76; B 0.77 -2.27 1.76; B -2.35 -0.47 -1.76; B -2.35 -0.47 1.76"}, "the highest saddle, in r²SCAN": {"on a hop in which": "an atom of Hf moves 3.07 Å and the guest moves 1.57 Å", "guest's nearest atoms' distances, Å": {"B": [2.26, 2.26, 2.42, 2.42, 2.44, 2.44, 2.75, 2.75, 2.77, 2.77], "Hf": [2.55, 2.73, 2.75]}, "guest's Bader charge, e": 0.24, "guest's Bader volume, Å³": 12.8, "guest's moment, μB": 0.0, "relaxation volume, Å³": 4.4, "atoms around the guest (x y z from it, Å)": "B -0.02 -1.34 1.81; B -0.02 -1.34 -1.81; B 1.55 -0.41 1.81; B 1.55 -0.41 -1.81; B -1.59 -0.41 1.81; B -1.59 -0.41 -1.81; Hf -0.02 2.55 0.00; Hf 1.56 -2.24 0.00; B 1.51 1.43 1.79; B 1.51 1.43 -1.79; Hf -1.60 -2.24 0.00; B -1.55 1.43 1.79; B -1.55 1.43 -1.79; Hf 3.02 0.54 0.00; Hf -3.06 0.54 0.00; B -0.02 2.30 2.12; B -0.02 2.30 -2.12"}, "path": {"about": "Energies here are r²SCAN's with the quicker settings, over form A, which is the lowest with the final ones. These hops can be repeated without end, and each round advances the guest by 1.57 Å along [1 0 0] on average.", "forms": {"A": {"energy, eV": 0.0, "form": "The guest lies off the sites, 1.57 Å from the nearest. Empty sites: Hf (1.6 Å from the guest), Hf (1.6 Å from the guest)."}}, "hops": [{"from": "A", "to": "A", "in which": "an atom of Hf moves 3.07 Å and the guest moves 1.57 Å", "top, eV": 4.82}]}, "run_times": ["r²SCAN relaxation of the perfect supercell, in our DFT code (192 atoms): 156 s on 16 vCPUs (AMD EPYC).", "r²SCAN single points at the full cutoff, on the fine mesh with a search for lower electronic states, and on the coarse mesh, in our DFT code, 2 runs (191 to 192 atoms): 618 to 820 s each on 32 vCPUs (AMD EPYC, Intel Xeon).", "single points in PBEsol, RPBE, optB86b-vdW, in our DFT code, 2 runs (191 to 192 atoms): 311 to 330 s each on 8 vCPUs (AMD EPYC).", "relaxations of a reference crystal or molecule in each functional, in our DFT code, 8 runs (2 to 36 atoms): 8 to 49 s each on 8 vCPUs (AMD EPYC).", "a search for forms and paths with the learned potential PET-OMat-S 1.0, which only proposes structures (191 atoms): 2,183 s on 8 vCPUs (Intel Xeon).", "a stretch of the search for the lowest path, which is many r²SCAN relaxations and elastic bands, in our DFT code (191 atoms): 419 s on one H100.", "r²SCAN single points at the full cutoff, on the fine mesh with a search for lower electronic states, and on the coarse mesh, in our DFT code, 4 runs (191 to 192 atoms): 40 to 45 s each on one H100.", "single points in PBEsol, RPBE, optB86b-vdW, in our DFT code, 2 runs (191 to 192 atoms): 13 to 33 s each on one H100.", "a search for single sites' forms with the learned potential PET-OMat-S 1.0, which only proposes structures, 2 runs (191 to 192 atoms): 86 to 1,089 s each on 4 vCPUs (AMD EPYC, Intel Xeon).", "r²SCAN relaxations of one site, in our DFT code, 2 runs (191 to 192 atoms): 166 to 205 s each on 8 vCPUs (AMD EPYC, AMD EPYC 9755)."]}